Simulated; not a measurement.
{"formula": "MgCdSe2", "space_group": "R3m", "property": "surface energy and band edges", "of": {"face": "(1 1 -2 0)", "termination": "MgCdSe2, with MgCdSe2 at 2.13 Å beneath it as cut"}, "method": {"name": "r²SCAN+rVV10 on a slab, with HSE06 for the band edges that are marked so", "program": "dft", "known_error": "In our tests on ten faces, ionisation energies were on average 0.4 eV off in HSE06 and 0.8 in r²SCAN, and up to 1.1 and 1.7 too low (MgO), and seven faces' affinities 0.3 and 0.4 eV off on average, and up to 0.9 and 1.2; the surface energy is untested."}, "notes": ["The cut breaks 3.9 Cd–Se (2.63 Å) and 3.9 Mg–Se (2.58 Å) bonds per nm², for the two new faces together.", "The slab is bare and stoichiometric. A learned potential (PET-OMat) chose its cut and starting positions, from which r²SCAN+rVV10 relaxed it, with its middle held. A reconstruction may have been missed.", "The remaining notes are on the crystal's structure and ground state.", "The gap in r²SCAN+rVV10 is typically 20 to 30% too narrow, by our tests."], "values": {"surface_energy_J_per_m2": 0.55, "ionisation_energy_eV": 6.13, "electron_affinity_eV": 4.29, "ionisation_energy_hse06_eV": 6.42, "electron_affinity_hse06_eV": 4.11, "gap_at_face_eV": 1.85, "tensile_surface_stress_averaged_over_directions_N_per_m": 0.2, "outer_atoms_move_out_from_slab_middle_A": {"Cd": -0.46, "Se": {"least": 0.07, "greatest": 0.27}, "Mg": -0.48}}, "structure": {"cell": {"a": 4.256, "c": 20.802}, "sites": [["Mg", "3a", 0, 0, 0], ["Cd", "3a", 0, 0, 0.4979], ["Se", "3a", 0, 0, 0.3709], ["Se", "3a", 0, 0, 0.8768]], "relaxed_in": "r²SCAN+rVV10", "starting_structure": "a calculated one from the Alexandria database", "slab": {"atoms": 40, "thickness_A": 21.3, "surface_cell": {"a": 7.36, "b": 7.37, "gamma": 109.5}}}, "ground_state": {"method": "r²SCAN+rVV10", "program": "dft", "energy_above_hull_meV_per_atom": 15, "magnetic_order": "none"}, "run_times": {"this_property": ["The learned potential PET-OMat, first guess at the structure, which DFT may not use (4 atoms): 8 s on 4 vCPUs (AMD EPYC).", "The learned potential PET-OMat, screening and relaxations of candidate slabs, 4 runs (at most 128 atoms): from 48 s (1 face) to 2.5 min (12 faces) on 16 vCPUs, summing to 5.0 min.", "r²SCAN+rVV10 relaxation in a fixed cell, 6 runs (cell with vacuum): from 40 s (28 atoms, 8 k-points, 4 steps) to 95 s (56 atoms, 4 k-points, 10 steps) on 16 vCPUs, summing to 5.9 min.", "r²SCAN+rVV10 single point, 13 runs (cell with vacuum): from 29 s (28 atoms, 9 k-points) to 3.9 min (32 atoms, 78 k-points) on 16 vCPUs (Intel Xeon), summing to 17 min.", "r²SCAN+rVV10 single point, 7 runs: from 14 s (4 atoms, 108 k-points) to 3.0 min (4 atoms, 1,872 k-points) on 4 vCPUs (Intel Xeon), summing to 6.1 min.", "r²SCAN+rVV10 single point with band energies, 3 runs (cell with vacuum): from 1.7 min (40 atoms, 9 k-points, bands at 20 k-points) to 6.8 min (56 atoms, 9 k-points, bands at 20 k-points) on 16 vCPUs (Intel Xeon), summing to 11 min.", "r²SCAN+rVV10 single point with band energies, 2 runs (4 atoms, bands at 1 k-point): 9 s (64 k-points) and 10 s (108 k-points) on 4 vCPUs (Intel Xeon).", "HSE06 single point, 4 runs: from 10 s (4 atoms, 108 k-points) to 1.8 min (40 atoms, 4 k-points, cell with vacuum) on 16 vCPUs (Intel Xeon), summing to 4.1 min.", "Together these used 12 vCPU-hours.", "These runs were for 5 cuts of its faces together."]}}